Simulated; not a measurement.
{"material": "Mo₀.₇₅W₀.₂₅S₂ on ZrS₂", "family": "stacked monolayers of transition-metal dichalcogenides", "design": {"first": "ZrS2", "second": "Mo0.75W0.25S2"}, "what": "The band offsets of one monolayer on another. The barrier for an electron is the second sheet's conduction edge less the first's, and for a hole the first's valence edge less the second's. Where a sheet's two faces are of different elements, the one named last faces the other sheet. A polar sheet's free structure may be given either way up. No sheet's stability was tested. Structures are Cartesian, in Å.", "method": "Each free sheet is relaxed in r²SCAN+rVV10 within its structure type, after a rough relaxation in PBEsol. Its band edges against the vacuum are HSE06's, with r²SCAN's shift by spin–orbit coupling. A slightly strained common cell, relaxed in r²SCAN+rVV10, adds the dipole that joining makes. It stands for a twisted or incommensurate stack, on which the spacing and binding depend. The sheets' mixing of states and screening of each other are left out, as are excitons, and an alloy is one ordered cell. All is in VASP, without spin polarisation.", "check_against_measurements": {"summary": "Five measured barriers for electrons, all between dichalcogenides of Mo, W or Pt, were missed by 0.07 eV on average, and the difference between two that share a sheet by 0.13 eV, against 0.29 for predicting no change. Three are differences of excitons' energies that neglect their binding, so are probably too small (Baranowski 2017, Catanzaro 2023, Zhao 2024), one is converted from a valence offset (Li 2021, with Goryca 2019's gaps), and the only one from tunnelling spectra was missed by 0.26 eV (Zhang 2025). No polar sheet, no sheet of Zr, Hf or Pd, and no gap or binding energy was checked.", "properties": {"barrier for electrons": {"bar": "missed, with only five measured junctions and four independent changes, where it asks for six of each (their error in a change was 0.13 eV, against 0.29 for predicting none)", "least_change_taken_as_resolved": "0.3 eV"}}, "failed": {"barrier for holes": "an error in a change of 1.12 eV, against a bar of 0.35 and 1.07 for predicting no change, mostly through three doubtful measurements among nine"}}, "first": {"name": "ZrS2", "formula": "ZrS2", "structure_type": "octahedra, like CdI₂", "edges_against_the_facing_vacuum_eV": {"r2SCAN": {"valence": -6.782, "conduction": -5.244}, "HSE06": {"valence": -7.099, "conduction": -5.074}, "HSE06_with_spin_orbit_shift": {"valence": -7.056, "conduction": -5.076}}, "edges_in_this_cell's_zone": ["Γ", "M"], "gap_eV": 1.981, "least_direct_gap_eV": 2.562, "vacuum_rise_from_far_to_facing_side_eV": -0.0, "before_relaxing": {"symbols": ["S", "Zr", "S"], "cell": [[3.6751, 0.0, 0.0], [-1.83755, 3.18273, 0.0], [0.0, 0.0, 16.900193]], "positions": [[-0.0, 2.12182, 7.0], [0.0, 0.0, 8.450097], [1.83755, 1.06091, 9.900193]]}, "relaxed": {"symbols": ["S", "Zr", "S"], "cell": [[3.678316, 0.0, 0.0], [-1.839158, 3.185515, 0.0], [0.0, 0.0, 16.88292]], "positions": [[-0.0, 2.123677, 7.0], [-0.0, 0.0, 8.44146], [1.839158, 1.061838, 9.88292]]}}, "second": {"name": "Mo0.75W0.25S2", "formula": "Mo3WS8", "structure_type": "trigonal prisms, with the metals ordered in a 2×2 cell", "edges_against_the_facing_vacuum_eV": {"r2SCAN": {"valence": -6.063, "conduction": -4.268}, "HSE06": {"valence": -6.303, "conduction": -4.122}, "HSE06_with_spin_orbit_shift": {"valence": -6.196, "conduction": -4.132}}, "edges_in_this_cell's_zone": ["K", "K"], "gap_eV": 2.064, "least_direct_gap_eV": 2.064, "vacuum_rise_from_far_to_facing_side_eV": 0.0, "before_relaxing": {"symbols": ["S", "Mo", "S", "S", "Mo", "S", "S", "Mo", "S", "S", "W", "S"], "cell": [[6.3142, 0.0, 0.0], [-3.1571, 5.468258, 0.0], [0.0, 0.0, 17.153204]], "positions": [[-0.0, 1.822753, 7.0], [0.0, 0.0, 8.576602], [-0.0, 1.822753, 10.153204], [-1.57855, 4.556881, 7.0], [-1.57855, 2.734129, 8.576602], [-1.57855, 4.556881, 10.153204], [3.1571, 1.822753, 7.0], [3.1571, 0.0, 8.576602], [3.1571, 1.822753, 10.153204], [1.57855, 4.556881, 7.0], [1.57855, 2.734129, 8.576602], [1.57855, 4.556881, 10.153204]]}, "relaxed": {"symbols": ["S", "Mo", "S", "S", "Mo", "S", "S", "Mo", "S", "S", "W", "S"], "cell": [[6.349669, 0.0, 0.0], [-3.174834, 5.498974, 0.0], [0.0, 0.0, 17.115936]], "positions": [[0.002438, 1.834399, 7.001207], [-3.170105, 5.496244, 8.557968], [0.002438, 1.834399, 10.114729], [-1.587417, 4.582479, 7.0], [-1.587417, 2.754948, 8.557968], [-1.587417, 4.582479, 10.115936], [3.172396, 1.834399, 7.001207], [-0.00473, 5.496244, 8.557968], [3.172396, 1.834399, 10.114729], [1.587417, 4.579663, 7.001207], [1.587417, 2.749487, 8.557968], [1.587417, 4.579663, 10.114729]]}}, "alignment": "type II, with electrons in ZrS₂ and holes in Mo₀.₇₅W₀.₂₅S₂, 1.20 eV apart", "barriers_from_first_into_second_eV": {"electron": 0.868, "hole": -0.785}, "stack": {"principal_strains": [[-0.021, -0.021], [0.0224, 0.0224]], "spacing_A": 3.312, "rigid_binding_meV_per_A2": 15.81, "rise_of_second_sheet_by_the_dipole_eV": -0.076, "before_relaxing": {"symbols": ["S", "Zr", "S", "S", "Zr", "S", "S", "Zr", "S", "S", "Zr", "S", "S", "Zr", "S", "S", "Zr", "S", "S", "Zr", "S", "S", "Zr", "S", "S", "Zr", "S", "S", "Zr", "S", "S", "Zr", "S", "S", "Zr", "S", "S", "Zr", "S", "S", "Mo", "S", "S", "Mo", "S", "S", "Mo", "S", "S", "W", "S", "S", "Mo", "S", "S", "Mo", "S", "S", "Mo", "S", "S", "W", "S", "S", "Mo", "S", "S", "Mo", "S", "S", "Mo", "S", "S", "W", "S", "S", "Mo", "S", "S", "Mo", "S", "S", "Mo", "S", "S", "W", "S"], "cell": [[12.983899, 0.0, 0.0], [-6.491949, 11.244387, 0.0], [0.0, 0.0, 23.400856]], "positions": [[-1.498142, 8.937846, 7.0], [-2.996284, 10.379434, 8.44146], [-3.495665, 8.361211, 9.88292], [1.997523, 8.072893, 7.0], [0.499381, 9.514481, 8.44146], [0.0, 7.496258, 9.88292], [5.493188, 7.20794, 7.0], [3.995046, 8.649528, 8.44146], [3.495665, 6.631305, 9.88292], [8.988853, 6.342987, 7.0], [7.490711, 7.784576, 8.44146], [6.99133, 5.766352, 9.88292], [-0.49938, 5.478034, 7.0], [-1.997523, 6.919623, 8.44146], [-2.496904, 4.9014, 9.88292], [2.996285, 4.613082, 7.0], [1.498142, 6.05467, 8.44146], [0.998761, 4.036447, 9.88292], [6.49195, 3.748129, 7.0], [4.993807, 5.189717, 8.44146], [4.494426, 3.171494, 9.88292], [9.987615, 2.883176, 7.0], [8.489472, 4.324764, 8.44146], [7.990091, 2.306541, 9.88292], [0.499381, 2.018223, 7.0], [-0.998761, 3.459811, 8.44146], [11.485756, 1.441588, 9.88292], [3.995046, 1.15327, 7.0], [2.496904, 2.594859, 8.44146], [1.997523, 0.576635, 9.88292], [7.490711, 0.288317, 7.0], [5.992569, 1.729906, 8.44146], [-0.998761, 10.956069, 9.88292], [4.494427, 10.667751, 7.0], [9.488234, 0.864953, 8.44146], [2.496904, 10.091117, 9.88292], [-4.993807, 9.802799, 7.0], [0.0, 0.0, 8.44146], [5.992569, 9.226164, 9.88292], [-1.312987, 4.852283, 16.399649], [3.55114, 5.789402, 14.842888], [-1.312987, 4.852283, 13.286127], [1.932988, 4.855161, 16.400856], [0.314836, 5.789402, 14.842888], [1.932988, 4.855161, 13.28492], [10.050417, 2.045504, 16.399649], [1.932988, 2.986681, 14.842888], [10.050417, 2.045504, 13.286127], [0.307508, 2.045504, 16.399649], [-1.312987, 2.981097, 14.842888], [0.307508, 2.045504, 13.286127], [5.178962, 4.852283, 16.399649], [10.04309, 5.789402, 14.842888], [5.178962, 4.852283, 13.286127], [8.424938, 4.855161, 16.400856], [6.806785, 5.789402, 14.842888], [8.424938, 4.855161, 13.28492], [3.558468, 2.045504, 16.399649], [8.424938, 2.986681, 14.842888], [3.558468, 2.045504, 13.286127], [6.799457, 2.045504, 16.399649], [5.178962, 2.981097, 14.842888], [6.799457, 2.045504, 13.286127], [-4.558961, 10.474476, 16.399649], [0.305166, 11.411595, 14.842888], [-4.558961, 10.474476, 13.286127], [-1.312986, 10.477354, 16.400856], [-2.931139, 11.411595, 14.842888], [-1.312986, 10.477354, 13.28492], [6.804443, 7.667698, 16.399649], [-1.312986, 8.608874, 14.842888], [6.804443, 7.667698, 13.286127], [-2.938467, 7.667698, 16.399649], [-4.558961, 8.603291, 14.842888], [-2.938467, 7.667698, 13.286127], [1.932988, 10.474476, 16.399649], [6.797115, 11.411595, 14.842888], [1.932988, 10.474476, 13.286127], [5.178963, 10.477354, 16.400856], [3.560811, 11.411595, 14.842888], [5.178963, 10.477354, 13.28492], [0.312493, 7.667698, 16.399649], [5.178963, 8.608874, 14.842888], [0.312493, 7.667698, 13.286127], [3.553483, 7.667698, 16.399649], [1.932988, 8.603291, 14.842888], [3.553483, 7.667698, 13.286127]]}, "relaxed": {"symbols": ["S", "Zr", "S", "S", "Zr", "S", "S", "Zr", "S", "S", "Zr", "S", "S", "Zr", "S", "S", "Zr", "S", "S", "Zr", "S", "S", "Zr", "S", "S", "Zr", "S", "S", "Zr", "S", "S", "Zr", "S", "S", "Zr", "S", "S", "Zr", "S", "S", "Mo", "S", "S", "Mo", "S", "S", "Mo", "S", "S", "W", "S", "S", "Mo", "S", "S", "Mo", "S", "S", "Mo", "S", "S", "W", "S", "S", "Mo", "S", "S", "Mo", "S", "S", "Mo", "S", "S", "W", "S", "S", "Mo", "S", "S", "Mo", "S", "S", "Mo", "S", "S", "W", "S"], "cell": [[12.983899, 0.0, 0.0], [-6.491949, 11.244387, 0.0], [0.0, 0.0, 23.339098]], "positions": [[-1.4987, 8.936971, 7.001537], [-2.997955, 10.378534, 8.477387], [-3.498132, 8.365256, 9.950268], [1.996782, 8.072986, 7.001572], [0.499334, 9.515666, 8.475886], [-0.003102, 7.495085, 9.944401], [5.494168, 7.20799, 7.001576], [3.995968, 8.651252, 8.477475], [3.496624, 6.627671, 9.951498], [8.98793, 6.34439, 7.001099], [7.490058, 7.783944, 8.477991], [6.988954, 5.766333, 9.956465], [-0.49894, 5.477669, 7.001602], [-1.998515, 6.918009, 8.4767], [-2.500369, 4.900073, 9.953139], [2.994756, 4.611604, 7.001076], [1.499502, 6.054041, 8.477051], [0.995899, 4.034835, 9.954751], [6.492073, 3.74833, 7.0], [4.993827, 5.190117, 8.477809], [4.497439, 3.171287, 9.955425], [9.98779, 2.882172, 7.001688], [8.489258, 4.324671, 8.477765], [7.994567, 2.309155, 9.953457], [0.499134, 2.016692, 7.001194], [-0.99743, 3.458788, 8.478892], [11.488553, 1.44063, 9.957018], [3.994254, 1.154862, 7.001866], [2.497062, 2.594479, 8.478844], [1.997042, 0.578444, 9.955323], [7.493001, 0.288396, 7.001241], [5.991701, 1.730578, 8.476942], [-0.997933, 10.960368, 9.946332], [4.496856, 10.668725, 7.001048], [9.488614, 0.866368, 8.478003], [2.499961, 10.088201, 9.947809], [-4.995563, 9.804389, 7.001013], [0.000221, 0.000166, 8.479407], [5.992037, 9.226641, 9.955582], [-1.312445, 4.848103, 16.333139], [3.551334, 5.790091, 14.798835], [-1.30881, 4.850807, 13.264525], [1.933806, 4.854508, 16.336628], [0.317911, 5.787915, 14.800777], [1.93808, 4.859302, 13.262507], [10.053203, 2.04691, 16.333036], [1.93326, 2.988371, 14.796764], [10.048972, 2.047623, 13.261345], [0.304722, 2.047087, 16.331023], [-1.313134, 2.980006, 14.795442], [0.306916, 2.047041, 13.258858], [5.179489, 4.849172, 16.332253], [-2.941021, 5.786749, 14.799293], [5.178996, 4.851424, 13.260573], [8.424807, 4.854669, 16.335942], [6.808509, 5.788256, 14.797112], [8.426926, 4.854714, 13.259328], [3.560581, 2.046678, 16.333309], [8.424043, 2.988145, 14.797744], [3.558091, 2.043411, 13.262087], [6.796128, 2.048065, 16.332862], [5.176754, 2.98105, 14.796641], [6.792758, 2.046234, 13.264563], [-4.559455, 10.471007, 16.332547], [6.794066, 0.167281, 14.802115], [-4.55941, 10.468017, 13.262513], [-1.313744, 10.477467, 16.339098], [3.560406, 0.165648, 14.799385], [-1.313919, 10.474847, 13.270819], [6.807078, 7.668464, 16.333172], [-1.313073, 8.609274, 14.803712], [6.80602, 7.666838, 13.261079], [-2.941854, 7.668546, 16.333981], [-4.559478, 8.601311, 14.797323], [-2.936212, 7.663871, 13.268829], [1.933556, 10.472204, 16.335051], [0.303958, 0.166659, 14.796273], [1.928303, 10.475319, 13.270986], [5.179367, 10.477723, 16.335842], [10.053751, 0.167851, 14.798466], [5.177841, 10.480366, 13.259815], [0.315542, 7.668261, 16.337177], [5.180064, 8.611753, 14.79811], [0.315623, 7.669411, 13.274897], [3.551705, 7.669634, 16.333537], [1.933377, 8.60439, 14.801289], [3.552054, 7.674148, 13.266914]]}}, "run_times": ["r²SCAN+rVV10 relaxation of a free sheet in VASP, on 9×9 k-points (3 atoms): 298 s on 16 vCPUs (Intel Xeon).", "r²SCAN and HSE06 bands of a free sheet in VASP, on 12×12 k-points (3 atoms): 104 s on 16 vCPUs (Intel Xeon).", "r²SCAN bands of a free sheet with spin–orbit coupling in VASP, on 24×24 k-points (3 atoms): 201 s on 16 vCPUs (AMD EPYC).", "r²SCAN+rVV10 relaxation of a free sheet in VASP, on 5×5 k-points (12 atoms): 1,232 s on 16 vCPUs (AMD EPYC).", "r²SCAN and HSE06 bands of a free sheet in VASP, on 6×6 k-points (12 atoms): 206 s on 60 vCPUs (Intel Xeon).", "r²SCAN bands of a free sheet with spin–orbit coupling in VASP, on 6×6 k-points (12 atoms): 203 s on 60 vCPUs (Intel Xeon).", "r²SCAN+rVV10 search for the stack's spacing in VASP, on 2×2 k-points (87 atoms): 6,213 s on 60 vCPUs (Intel Xeon).", "r²SCAN+rVV10 relaxation of the stack in VASP, on 2×2 k-points (87 atoms): 3,428 s on 60 vCPUs (Intel Xeon).", "r²SCAN+rVV10 energy and dipole of the stack in VASP, on 2×2 k-points (87 atoms): 634 s on 60 vCPUs (Intel Xeon).", "r²SCAN+rVV10 energy and dipole of the stack's lower sheet in VASP, on 2×2 k-points (39 atoms): 723 s on 60 vCPUs (Intel Xeon).", "r²SCAN+rVV10 energy and dipole of the stack's upper sheet in VASP, on 2×2 k-points (48 atoms): 574 s on 60 vCPUs (AMD EPYC)."]}